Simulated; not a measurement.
{"formula": "Nb2Pt9Cu", "space_group": "P4/mmm", "property": "Bader charges", "method": {"name": "r²SCAN, with Bader's analysis of the density", "program": "our DFT code", "known_error": "In our tests on over 100 crystals, our DFT code's and VASP's mean charges of an element differed by 0.01 e in the median, and by about 0.3 e at most, in perchlorates, where our DFT code's match a calculation with all the electrons."}, "notes": ["Sites are numbered by element in the order of the structure's list, and are given only where an element's atoms differ by 0.05 e or more.", "A Bader charge is not an oxidation state: in a salt it's usually smaller, and in an alloy it also counts how the atoms share the space.", "Our own script averages the atoms' charges, and gives any maximum of the density on a bond between two like atoms of a non-metal or metalloid to those atoms.", "Electrons between the atoms, as in an electride, count as an atom's unless the density has a maximum there.", "The values leave out spin–orbit coupling."], "values": {"mean_charges_e": {"Nb": 1.74, "Pt": -0.43, "Cu": 0.42}, "charges_of_unlike_sites_e": {"Pt1": -0.23, "Pt2": -0.52, "Pt3": -0.53, "Pt4": -0.39}, "mean_basin_volumes_Å3": {"Nb": 11.5, "Pt": 16.6, "Cu": 10.6}}, "structure": {"cell": {"a": 3.958, "c": 11.692}, "sites": [["Nb", "2g", 0, 0, 0.3221], ["Pt", "1c", 0.5, 0.5, 0], ["Pt", "2e", 0, 0.5, 0.5], ["Pt", "2h", 0.5, 0.5, 0.3338], ["Pt", "4i", 0, 0.5, 0.1657], ["Cu", "1a", 0, 0, 0]], "relaxed_in": "r²SCAN", "starting_structure": "a calculated one from the Alexandria database"}, "ground_state": {"method": "r²SCAN", "program": "our DFT code", "energy_above_hull_meV_per_atom": 11, "magnetic_order": "none"}, "run_times": {"this_property": ["Our DFT code, r²SCAN single point with Bader charges (12 atoms, 486 k-points): 40 s on 4 vCPUs (AMD EPYC)."]}}